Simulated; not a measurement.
{"formula": "ZnAl2S4", "space_group": "Fd-3m", "property": "quasiparticle band gap", "method": {"name": "G₀W₀ from r²SCAN, without phonons or spin–orbit coupling, but for the values that name the coupling", "program": "dft", "known_error": "In our tests on 44 semiconductors without heavy atoms, none an oxide, G₀W₀ from r²SCAN missed the measured band gap by 0.15 eV on average, and was more often too wide."}, "notes": ["For the gap with spin–orbit coupling, each band edge is moved as the coupling moves it in r²SCAN.", "Excitons absorb light below this gap: by some tens of meV in a covalent semiconductor, by up to several tenths of an eV in an oxide, and by 1 to 4 eV where molecular ions or separate groups, such as NO₂⁻ or VO₄³⁻, hold them.", "The DFT code gives the quasiparticle levels, and our own scripts extrapolate them in plane waves and k-points and interpolate them onto a denser mesh of k-points.", "Coordinates of k are in the reciprocal axes of the conventional cell."], "caution": "Some of these results are doubtful; see the notes after them.", "values": {"band_gap_eV": 3.98, "gap_type": "indirect, but nearly direct", "valence_top_at": "near k = (0.33, 0.33, 0)", "conduction_bottom_at": "Γ", "least_direct_gap_eV": 4.01, "least_direct_gap_at": "Γ", "numerical_error_eV": 0.06, "quasiparticle_weight_at_valence_top": 0.79, "quasiparticle_weight_at_conduction_bottom": 0.82, "gap_between_the_same_states_in_r²SCAN_eV": 2.92, "gap_between_the_same_states_with_bare_exchange_eV": 9.4, "band_gap_with_spin_orbit_eV": 3.97, "gap_type_with_spin_orbit": "direct, or nearly so", "valence_top_with_spin_orbit_at": "Γ", "least_direct_gap_with_spin_orbit_eV": 3.97}, "measured": ["Measured: band gap 3.42 eV (spinel).", "Measured: band gap 3.5 eV (single crystal, 300 K, optical absorption edge)."], "structure": {"origin_choice": 2, "cell": {"a": 10.017}, "sites": [["Zn", "8a", 0.125, 0.125, 0.125], ["Al", "16d", 0.5, 0.5, 0.5], ["S", "32e", 0.2593, 0.2593, 0.2593]], "relaxed_in": "r²SCAN", "starting_structure": "a measured one from the Crystallography Open Database"}, "ground_state": {"method": "r²SCAN", "program": "dft", "energy_above_hull_meV_per_atom": 0, "band_gap_eV": 2.92, "magnetic_order": "none"}, "notes_on_the_results": {"notes": ["At their nearest, the two edges' k-points lie 0.30 Å⁻¹ apart.", "Other k-points, in another valley or along a flat band, lie so near an edge in energy that whether the gap is direct is too close to tell. Taken at face value, the valence band is 0.03 eV lower at Γ than at a point near k = (0.33, 0.33, 0).", "On 64 k-points, with the screening and the empty bands cut off at 100 eV, G₀W₀'s gap is an unconverged 3.78 eV. Extrapolating the mesh, from 27 and 64 points, changes that by 0.00 eV. Extrapolating the basis, by runs with harder PAW files and cutoffs of up to 260 eV on a coarser mesh, and by a remainder that is fitted to higher cutoffs in small cells, changes it by +0.19 eV. An edge lies between the mesh's points, where the correction is interpolated. The numerical error is about ±0.06 eV, mostly from the basis.", "Spin–orbit coupling changes r²SCAN's gap by under 0.02 eV."]}, "run_times": {"this_property": ["G₀W₀@r²SCAN quasiparticle energies with their ground state, 5 runs (14 atoms): from 12 s (4 k-points, 613 bands, 100 eV screening cutoff) to 41 s (4 k-points, 1,275 bands, 165 eV screening cutoff) on 4 vCPUs (Intel Xeon), summing to 2.0 min.", "G₀W₀@r²SCAN quasiparticle energies with their ground state, 2 runs (14 atoms): 17 s (4×4×4 k-mesh, 613 bands, 100 eV screening cutoff) and 20 s (4 k-points, 2,458 bands, 260 eV screening cutoff) on 16 vCPUs (AMD EPYC).", "r²SCAN single point with band energies, 2 runs (14 atoms, 4×4×4 k-mesh): 6 s (bands at 7 k-points) and 6 s (bands at 1 k-point) on 4 vCPUs (Intel Xeon).", "r²SCAN+SOC single point with band energies (14 atoms, 4×4×4 k-mesh, with a search for the band edges over many further k-points): 5 s on 16 vCPUs (AMD EPYC).", "Together these used 20 vCPU-minutes."]}}